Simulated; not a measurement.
{"formula": "FePd4Au3", "space_group": "P4/mmm", "property": "electric field gradients and quadrupole couplings", "method": {"name": "r²SCAN", "program": "dft", "known_error": "In our tests on 74 crystals, none a known magnet or with a U, 83 quadrupole couplings lay typically 10% from the measured ones, but small ones can be far off, and in four salts with nearly degenerate d orbitals Fe's Mössbauer splittings were mostly 1.6 to 3 times too large."}, "notes": ["Spin–orbit coupling is left out, which can move the gradients at and beside Au. In our tests it moved some heavy elements' by next to nothing, and Bi's in Bi₂Se₃ by over half.", "The gradients are those of the magnetic state, whose order, uneven filling of the orbitals or slight distortion can give a site a gradient or an asymmetry that the structure's symmetry forbids. An NQR line leaves out the hyperfine field of that order, which would split it.", "The remaining notes are on the crystal's structure and ground state.", "r²SCAN can give a metal moments that are too large, or that the real one lacks, and can choose the wrong order."], "caution": "Some of these results are doubtful; see the notes after them.", "values": {"sites": null}, "structure": {"cell": {"a": 4.047, "c": 7.631}, "sites": [["Fe", "1a", 0, 0, 0], ["Pd", "4i", 0, 0.5, 0.2377], ["Au", "1b", 0, 0, 0.5], ["Au", "1c", 0.5, 0.5, 0], ["Au", "1d", 0.5, 0.5, 0.5]], "relaxed_in": "r²SCAN", "starting_structure": "a guess, made by putting other elements into another crystal's structure, and relaxing or resizing it with learned potentials"}, "ground_state": {"method": "r²SCAN", "program": "dft", "energy_above_hull_meV_per_atom": 0, "magnetic_order": "ferromagnetic"}, "notes_on_the_results": {"notes": ["The gradients are for atoms at rest. Vzz is the tensor's principal value of largest size, in 10²¹ V/m², and η its asymmetry. C_Q is the size of eQVzz/h, for ¹⁹⁷Au, which has spin 3/2 and Q = +547 mb (Stone, IAEA, INDC(NDS)-0833, 2021). A site's number counts its element's sites in the structure's order. None is given as a value, since a gradient at Au didn't settle.", "At Au1, Vzz = +2.10 along c and η = 0, so ¹⁹⁷Au has C_Q = 27.7 MHz and its NQR line at 13.9 MHz.", "At Au2, Vzz = −8.43 along c and η = 0, so ¹⁹⁷Au has C_Q = 111 MHz and its NQR line at 55.7 MHz.", "The gradient at Au3 didn't settle, since its Vzz of about −0.54 changes by 0.25 on a coarser mesh of k-points.", "By Löwdin's projections, Au1's d orbitals hold 9.75 electrons, and dxy + dx²−y² − (dxz + dyz)/2 − dz² is 0.00, with z along the axis of Vzz; Au2's d orbitals hold 9.70 electrons, and dxy + dx²−y² − (dxz + dyz)/2 − dz² is −0.03, with z along the axis of Vzz. These counts move charge from anions to cations, so they compare only between sites with like neighbours, and to about 0.03 electron. A positive imbalance makes Vzz more positive, but uneven p orbitals, which aren't counted, often outweigh it.", "Vzz at other sites: Fe −2.14, Pd −3.17.", "At another element's site that isn't called unsure, a coarser mesh of k-points may change the gradient by up to a quarter, or by 0.04 × 10²¹ V/m² where it is small."]}, "run_times": {"this_property": ["r²SCAN single point with electric field gradients, 2 runs (8 atoms, spin-polarised, 800 eV cutoff): 57 s (1,452 k-points) and 1.9 min (3,150 k-points) on 16 vCPUs (AMD EPYC).", "r²SCAN single point (8 atoms, 720 k-points, spin-polarised): 81 s on 4 vCPUs (AMD EPYC).", "Together these used 51 vCPU-minutes."]}}